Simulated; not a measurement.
{"series": "Permittivity and gap: anatase TiO₂ with 1 M for Ti and 1 F for O in 16 formula units, in the lowest arrangement found, stress-free", "what_changes": "M", "about": "These values are gathered from the members' own records, and the series may have further members that aren't given here. A pair of members is compared in the methods that have both. The methods disagree on it if two put it in opposite orders, each by more than any stated margin, and it's otherwise too close to tell if one is within that margin. Signs are counted likewise. A percentage is null where the mean size is within the margin. Agreement between methods doesn't show that they're right.", "quantities": [{"quantity": "1000 over the mean static permittivity", "methods_and_checks": ["DFT in VASP at 0 K, in small ordered cells, from structures that the learned potential PET-MAD proposed. Each functional has its own relaxations. A ferroelectric cell's permittivity is that of one frozen domain. So a dopant or strain that makes it more polar can lower it here, and yet raise it at room temperature, by bringing the Curie point nearer. No such permittivity has a check against measurements. Of the checks against measurements that bear on such cells, r²SCAN+rVV10 passed 1 and missed 3, as the members' records say. It missed the check of changes with doping and alloying. A doped cell is one arrangement in one shape of cell, either of which can decide the sign of a change."], "agreement": {"margin": 0.4, "all methods": {"on_each_pair's_order": {"agree": 32, "disagree": 17, "too_close_to_tell": 17}}, "PBEsol against r²SCAN+rVV10": {"on_each_pair's_order": {"agree": 45, "disagree": 1, "too_close_to_tell": 20}, "mean_difference": -1.61, "mean_absolute_difference_as_percent_of_the_mean_size": 9.2}}}, {"quantity": "the permittivity between fields of ±1 MV/cm along the most polarisable axis", "methods_and_checks": ["DFT in VASP at 0 K, in small ordered cells, from structures that the learned potential PET-MAD proposed. Each functional has its own relaxations. Of the checks against measurements that bear on such cells, r²SCAN+rVV10 passed none and missed 1, as the members' records say. A doped cell is one arrangement in one shape of cell, either of which can decide the sign of a change."], "agreement": {"margin": 2.3, "all methods": {"on_each_pair's_order": {"agree": 38, "disagree": 17, "too_close_to_tell": 11}}, "PBEsol against r²SCAN+rVV10": {"on_each_pair's_order": {"agree": 47, "disagree": 13, "too_close_to_tell": 6}, "mean_difference": 0.625, "mean_absolute_difference_as_percent_of_the_mean_size": 13.9}}}, {"quantity": "the gap, in eV", "methods_and_checks": ["DFT in VASP at 0 K, in small ordered cells, from structures that the learned potential PET-MAD proposed. Each functional has its own relaxations, but for the hybrids and any G₀W₀, which are on the r²SCAN+rVV10 structures. Of the checks against measurements that bear on such cells, HSE06 passed 1 and missed none, as the members' records say. A doped cell is one arrangement in one shape of cell, either of which can decide the sign of a change."], "agreement": {"margin": 0.02, "all methods": {"on_each_pair's_order": {"agree": 25, "disagree": 0, "too_close_to_tell": 41}}, "PBEsol against r²SCAN+rVV10": {"on_each_pair's_order": {"agree": 32, "disagree": 0, "too_close_to_tell": 34}, "mean_difference": -0.383, "mean_absolute_difference_as_percent_of_the_mean_size": 15.5}, "HSE06 against r²SCAN+rVV10": {"on_each_pair's_order": {"agree": 34, "disagree": 0, "too_close_to_tell": 32}, "mean_difference": 1.13, "mean_absolute_difference_as_percent_of_the_mean_size": 45.8}, "dielectric-dependent hybrid against r²SCAN+rVV10": {"on_each_pair's_order": {"agree": 29, "disagree": 0, "too_close_to_tell": 37}, "mean_difference": 1.04, "mean_absolute_difference_as_percent_of_the_mean_size": 42.2}}}]}